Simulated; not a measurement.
{"formula": "Rb2AcUTe4", "space_group": "P2/m", "property": "band gap", "method": {"name": "HSE06, without phonons or spin–orbit coupling", "program": "dft", "known_error": "We have no test on such magnets, and in our tests on four magnetic dioxides of actinides HSE06 missed the measured gap by 0.3 eV on average."}, "notes": ["Spin–orbit coupling, which is left out, splits the 5f bands of uranium, and may change this gap markedly.", "HSE06 with spin–orbit coupling isn't set up here for magnets.", "Coordinates of k are in the reciprocal axes of the conventional cell.", "The remaining notes are on the crystal's structure and ground state.", "A partly filled 5f shell has several states in r²SCAN, and a calculation can end in one that is up to 0.1 eV per atom above the lowest, with another gap and another ranking of the magnetic orders.", "The ground state's moments on uranium are the spins alone, without the orbital moments that spin–orbit coupling brings. The real moments on uranium, and their order, may be quite different, or they may vanish.", "The ground state's two gaps alone don't show whether spin–orbit coupling has inverted the bands.", "r²SCAN+rVV10 can choose the wrong magnetic order, or give one to a crystal that really has none."], "caution": "The crystal's structure or ground state is in some doubt; see the notes after the results.", "structure": {"cell": {"a": 8.217, "b": 4.742, "c": 8.874, "beta": 107.96}, "sites": [["Rb", "1a", 0, 0, 0], ["Rb", "1e", 0.5, 0.5, 0], ["Ac", "1f", 0, 0.5, 0.5], ["U", "1g", 0.5, 0, 0.5], ["Te", "2m", 0.2483, 0, 0.7149], ["Te", "2n", 0.2733, 0.5, 0.2906]], "relaxed_in": "r²SCAN+rVV10", "starting_structure": "a calculated one from the Alexandria database"}, "values": {"band_gap_eV": 1.37, "gap_type": "direct", "valence_top_at": "zone-boundary point k = (0.5, 0.5, −0.5)", "conduction_bottom_at": "zone-boundary point k = (0.5, 0.5, −0.5)", "least_direct_gap_eV": 1.37, "band_gap_with_spin_orbit_eV": null}, "ground_state": {"method": "r²SCAN+rVV10", "program": "dft", "energy_above_hull_meV_per_atom": 7, "band_gap_eV": 0.46, "band_gap_with_spin_orbit_eV": 0.29, "magnetic_order": "ferromagnetic", "kind_of_order_is_decided_in_this_method": false}, "notes_on_the_results": {"notes": ["Both edges belong to the majority spin.", "The remaining notes are on the crystal's structure and ground state.", "The magnetic order is undecided, since the lowest states are too close to rank with confidence.", "The gap depends on the order: in r²SCAN+rVV10 and on the same k-points, another state, with opposed spins and no net moment, has a gap that is 0.10 eV wider.", "The magnetic order is in doubt, since the runs that ranked the orders may have filled the orbitals differently.", "A run with spin–orbit coupling can settle in several states, so it was started both afresh and from the saved density of a run without the coupling. The start from the density gives the values with the coupling, since it ended 21 meV per uranium atom below the fresh start, which had a gap of 0.22 eV. These starts can't rule out a still lower state. Each run that read the density was on the DFT code, and its time includes a repeat of the run that saved it."]}, "run_times": {"this_property": ["HSE06 single point with band energies, 2 runs (8 atoms, 30 k-points, bands at 7 k-points, spin-polarised): 3.9 to 4.5 min each on 32 vCPUs (AMD EPYC).", "PBEsol+U single point, 2 runs (8 atoms, 12 k-points, spin-polarised): 9 s to 3.3 min each on 4 vCPUs.", "PBEsol+U search for the lowest filling of the orbitals (8 atoms, 12 k-points, spin-polarised, light settings): 89 s on 4 vCPUs (Intel Xeon).", "Together these used 4.8 vCPU-hours."]}}